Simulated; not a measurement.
{"formula": "Cd4Te3Se", "space_group": "P-43m", "property": "band gap", "method": {"name": "HSE06, without phonons or spin–orbit coupling, but for the values that name the coupling", "program": "dft", "known_error": "In our tests on 150 semiconductors to which it gave 1 to 4 eV, HSE06 missed the measured gap by 0.3 eV on average, and was up to about 1 eV too narrow in ionic ones."}, "notes": ["The change that spin–orbit coupling makes to the gap is from HSE06 made self-consistent with it.", "In our tests on 16 gaps under 4 eV, HSE06 with the coupling was 0.2 eV narrower than measured on average, and it can be 1 eV narrower in an ionic crystal."], "values": {"band_gap_eV": 1.44, "gap_type": "direct", "valence_top_at": "Γ", "conduction_bottom_at": "Γ", "least_direct_gap_eV": 1.44, "band_gap_with_spin_orbit_eV": 1.17, "least_direct_gap_with_spin_orbit_eV": 1.17}, "structure": {"cell": {"a": 6.414}, "sites": [["Cd", "4e", 0.2409, 0.2409, 0.2409], ["Te", "3c", 0, 0.5, 0.5], ["Se", "1a", 0, 0, 0]], "relaxed_in": "r²SCAN+rVV10", "starting_structure": "an ordered model of a disordered alloy, made by putting other elements into a structure from the Materials Project or the Crystallography Open Database and relaxing it with the learned potential PET-OMat"}, "ground_state": {"method": "r²SCAN+rVV10", "program": "dft", "energy_above_hull_meV_per_atom": 11, "band_gap_eV": 1.02, "band_gap_with_spin_orbit_eV": 0.79, "magnetic_order": "none"}, "run_times": {"this_property": ["HSE06 single point, 2 runs (8 atoms): 12 s (3×3×3 k-mesh) and 16 s (54 k-points) on 16 vCPUs (AMD EPYC).", "HSE06+SOC single point (8 atoms, 3×3×3 k-mesh): 55 s on 16 vCPUs (AMD EPYC).", "Together these used 22 vCPU-minutes."]}}